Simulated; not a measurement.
{"formula": "Y8AuGe5", "space_group": "I-4", "property": "Bader charges", "method": {"name": "r²SCAN, with Bader's analysis of the density", "program": "our DFT code", "known_error": "In our tests on over 100 crystals, our DFT code's and VASP's mean charges of an element differed by 0.01 e in the median, and by about 0.3 e at most, in perchlorates, where our DFT code's match a calculation with all the electrons."}, "notes": ["A Bader charge is not an oxidation state: in a salt it's usually smaller, and in an alloy it also counts how the atoms share the space.", "Our own script averages the atoms' charges, and gives any maximum of the density on a bond between two like atoms of a non-metal or metalloid to those atoms.", "Electrons between the atoms, as in an electride, count as an atom's unless the density has a maximum there.", "The values leave out spin–orbit coupling."], "values": {"mean_charges_e": {"Y": 1.61, "Au": -2.08, "Ge": -2.16}, "mean_basin_volumes_Å3": {"Y": 17.1, "Au": 36.1, "Ge": 34.8}}, "structure": {"cell": {"a": 8.825, "c": 8.911}, "sites": [["Y", "8g", 0.0657, 0.3175, 0.9415], ["Y", "8g", 0.0676, 0.1868, 0.3139], ["Au", "2a", 0, 0, 0], ["Ge", "2c", 0, 0.5, 0.25], ["Ge", "8g", 0.1273, 0.251, 0.6262]], "relaxed_in": "r²SCAN", "starting_structure": "a calculated one from the Alexandria database"}, "ground_state": {"method": "r²SCAN", "program": "our DFT code", "energy_above_hull_meV_per_atom": 45, "magnetic_order": "none"}, "run_times": {"this_property": ["Our DFT code, r²SCAN single point with Bader charges (14 atoms, 256 k-points): 20 s on 16 vCPUs (AMD EPYC)."]}}